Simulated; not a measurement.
{"formula": "NH4CsI2", "space_group": "I4_1/amd", "property": "relaxed structure and formation energy", "method": {"name": "r²SCAN+rVV10", "program": "dft"}, "notes": ["A learned potential took the relaxation's first steps, and DFT finished it. No distortion of lower symmetry was looked for, except any that an order of spins or orbitals brings, so the crystal may be unstable against one.", "The values with spin–orbit coupling rest on a further run, with no atom moved. All the others leave it out.", "The hull is built from a list of measured and predicted phases of these elements, in the same method. Most of those were relaxed by a learned potential and then loosely by DFT, which in a few left the potential's cell as it was.", "The formation energy leaves out zero-point energy, which matters with so much hydrogen, and in our tests those of compounds rich in N–H bonds lay 0.06 to 0.19 eV per atom below their measured enthalpies.", "The formation energy is relative to bcc Cs, N₂ molecules, H₂ molecules and solid I₂.", "Our list of phases has no other structure of this formula, so none was compared.", "The gap in r²SCAN+rVV10 is typically 20 to 30% too narrow, by our tests.", "With spin–orbit coupling a gap in r²SCAN+rVV10 is usually too narrow, so it needn't be nearer the real one than the gap without."], "structure": {"origin_choice": 2, "cell": {"a": 7.444, "c": 14.919}, "sites": [["Cs", "4a", 0, 0.75, 0.125], ["N", "4b", 0, 0.25, 0.375], ["H", "16h", 0, 0.1372, 0.4144], ["I", "8e", 0, 0.25, 0.1364]], "relaxed_in": "r²SCAN+rVV10", "before_relaxation": {"source": "a calculated one from the Alexandria database", "space_group": "I4_1/amd", "origin_choice": 2, "cell": {"a": 7.56, "c": 15.342}, "sites": [["Cs", "4a", 0, 0.75, 0.125], ["N", "4b", 0, 0.25, 0.375], ["H", "16h", 0, 0.1377, 0.4135], ["I", "8e", 0, 0.25, 0.1377]]}}, "values": {"formation_energy_eV_per_atom": -0.789, "energy_above_hull_meV_per_atom": 36, "cohesive_energy_eV_per_atom": 3.02, "band_gap_eV": 4.17, "gap_is_direct": true, "least_direct_gap_eV": 4.17, "density_g_per_cm3": 3.25, "volume_Å3_per_atom": 25.84, "magnetic_order": "none", "formation_energy_with_spin_orbit_eV_per_atom": -0.783, "band_gap_with_spin_orbit_eV": 3.86, "least_direct_gap_with_spin_orbit_eV": 3.86, "dimensions_of_bonding": 3, "is_polar": false, "nearest_neighbours_Å": {"N–H": 1.03, "H–I": 2.91, "Cs–I": 3.73}, "neighbours": {"Cs": "6 I (4 at 3.73 and 2 at 3.90 Å) [CsI₆ octahedron]", "N": "4 H at 1.03 Å", "H": "1 N at 1.03 Å, facing 1 I at 2.91 Å (N–H···I 137°)", "I": "2 H at 2.91 Å (bonded to other atoms) and 3 Cs (2 at 3.73 and 1 at 3.90 Å)"}, "lowest_mixture_of_other_formulas": [{"formula": "NH4I", "space_group": "P4/nmm", "share_of_atoms": 0.75, "formation_energy_eV_per_atom": -0.499, "structure_is_from": "the Materials Project"}, {"formula": "CsI", "space_group": "Pm-3m", "share_of_atoms": 0.25, "formation_energy_eV_per_atom": -1.802, "structure_is_from": "the Materials Project"}], "energy_above_that_mixture_meV_per_atom": 36}, "notes_on_the_results": {"notes": ["No moments survive from a start with parallel spins.", "The band gap is direct, at Γ."], "on_the_method": {"known_error": "On compounds with a large volume per atom in our tests, it missed measured formation enthalpies by 0.06 eV per atom and volumes by 1.7% on average. Its competing phases and elements may have used any of our builds. Put on one zero, their energies agreed within 0.13 meV per atom in nine of ten, but about one magnetic run in fifty ended in another state."}}, "run_times": {"relaxation_and_ground_state": ["The learned potential PET-MAD, first guess at the structure, which DFT may not use (16 atoms): 19 s on 4 vCPUs (AMD EPYC).", "r²SCAN+rVV10 single point, 2 runs (16 atoms): 4 s (16 k-points) and 10 s (3×3×3 k-mesh, spin-polarised) on 4 vCPUs (AMD EPYC).", "r²SCAN+rVV10 relaxation, 2 runs (16 atoms): 5 s (3×3×3 k-mesh, 6 steps) and 8 s (5×5×5 k-mesh, 2 steps) on 16 vCPUs (Intel Xeon).", "r²SCAN+rVV10 single point with band energies (16 atoms, 3×3×3 k-mesh, bands at 40 k-points): 6 s on 16 vCPUs (Intel Xeon).", "r²SCAN+rVV10 single point with band energies (16 atoms, 3×3×3 k-mesh, bands at 7 k-points): 6 s on 4 vCPUs (AMD EPYC).", "r²SCAN+rVV10+SOC single point with band energies, 2 runs (16 atoms, 16 k-points): 14 s (bands at 8 k-points) and 18 s (with a search for the band edges over many further k-points) on 16 vCPUs (Intel Xeon).", "Together these used 16 vCPU-minutes."]}}